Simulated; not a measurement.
{"formula": "BiOBr", "space_group": "P4/nmm", "property": "the optical frequencies, with the atoms that move in each", "method": {"name": "lattice dynamics at Γ, starting from the crystal as relaxed in revTPSS", "program": "VASP 6.6.1", "run_in": "revTPSS", "as_run": ["VASP calculated the vibrations at Γ from displacements in revTPSS, for the relaxed crystal."], "in_general": "The harmonic frequencies at the zone centre of the primitive cell are calculated in the ground state's own method and magnetic order, for a metal or an insulator. They leave out the longitudinal shift, anharmonicity and the rest of the zone, so they can't show that a crystal is stable. Against 15 or more crystals' measurements, r²SCAN's and HSE06's highest frequency was typically 2 or 3% off, more if soft. Our DFT code gives the force constants, or VASP the forces on displaced atoms, from which our own scripts take them. The scripts impose the crystal's symmetry and the acoustic sum rule, and find the modes."}, "notes": ["VASP calculated the vibrations at Γ from displacements in revTPSS, for the relaxed crystal."], "caution": "Some of these results are doubtful; see the notes after them.", "values": {"lowest_optical_vibration_at_Γ_in_cm⁻¹": 67, "highest_vibration_at_Γ_without_the_longitudinal_shift_in_cm⁻¹": 486}, "structure": {"origin_choice": 2, "cell": {"a": 3.922, "c": 9.955}, "sites": [["Bi", "2c", 0.25, 0.25, 0.126], ["O", "2a", 0.75, 0.25, 0], ["Br", "2c", 0.25, 0.25, 0.7163]], "relaxed_in": "revTPSS", "starting_structure": "a measured one from the Crystallography Open Database"}, "notes_on_the_results": {"notes": ["Optical vibrations at Γ in cm⁻¹, each with the element that has the largest share of its kinetic energy: 67 (×2, 71% Br), 70 (×2, 99% Bi), 73 (×2, 99% Br), 96 (88% Br), 114 (74% Br), 161 (88% Bi), 279 (×2, 95% O), 381 (100% O), 427 (×2, 100% O), 486 (94% O). In a polar crystal these are the transverse frequencies.", "Each element's frequency in cm⁻¹, if one of its atoms moved in every primitive cell, all in step, with the other atoms held, as a root mean square over sites and directions: Bi 99, O 382 and Br 84. That leaves out the forces between an atom and its own copies, the nearest 3.9 Å away, so an atom that moved alone could be far faster. The root mean square of all the frequencies at Γ, with the three acoustic ones as zero, is 233 cm⁻¹."], "on_the_method": {"caveats": ["Its layers, chains or molecules are all but unbound in this functional, so its volume probably depends on where the relaxation stopped."]}}, "run_times": {"this_calculation": ["VASP, revTPSS forces in one displaced cell for Γ phonons, 8 runs (6 atoms, 64 k-points): 35 to 89 s each on 16 vCPUs, summing to 7.6 min."]}}